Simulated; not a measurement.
{"formula": "Li5MnO4", "space_group": "P-1", "property": "magnetocrystalline anisotropy and orbital moments", "method": {"name": "r²SCAN with spin–orbit coupling, in the projected form, by second variation", "program": "dft", "known_error": "Our tests hardly cover such a crystal, and so don't give its error. r²SCAN has no unique form for spins that can tilt. On 60 random magnets with small cells, in the DFT code but with older PAW data and coarser k-meshes, the spin–orbit part in its multicollinear form, which we trust less, differed from the projected form's by a median of 21%, and had the other sign for 6. In the projected form, second variation came within 10% of self-consistent runs for 56 of the 58 of those that had both."}, "notes": ["Spin–orbit coupling is added to the collinear state by second variation. In r²SCAN the spin moments within atomic spheres are Mn ±3.23 μB. This calculation leaves out the U, so its moments and gap differ from the ground state's. Without spin–orbit coupling, and on a rough k-mesh, the gap is about 2.7 eV.", "None of the insulators with first-row d³ or high-spin d⁵ ions that we set against measurement had a measured anisotropy over 0.3 meV per magnetic atom. Where the calculated one was larger, PBE and r²SCAN have differed by as much as a factor of two or three.", "The anisotropy is for 0 K, and includes the dipolar energy. We haven't tested the orbital moments against measurements.", "The remaining notes are on the crystal's structure and ground state.", "In our tests on oxides, the gap in r²SCAN with a U missed measured ones by 0.5 eV on average, and was about as often too wide as too narrow.", "r²SCAN+U can choose the wrong magnetic order, or give one to a crystal that really has none."], "caution": "Some of these results are doubtful; see the notes after them.", "structure": {"cell": {"a": 3.26, "b": 5.099, "c": 5.218, "alpha": 85.23, "beta": 82.85, "gamma": 83.74}, "sites": [["Li", "1a", 0, 0, 0], ["Li", "2i", 0.0091, 0.6247, 0.671], ["Li", "2i", 0.4816, 0.6562, 0.1549], ["Mn", "1f", 0.5, 0, 0.5], ["O", "2i", 0.0627, 0.2335, 0.6731], ["O", "2i", 0.4657, 0.7498, 0.8006]], "relaxed_in": "r²SCAN+U (U = 1.7 eV on Mn)", "starting_structure": "a guess, made by putting other elements into another crystal's structure, and relaxing or resizing it with learned potentials"}, "values": {"anisotropy_constant_MJ_per_m3": 1.07, "anisotropy_energy_meV_per_magnetic_atom": 0.57, "easy_axis": "[1 0.45 0.39]", "hard_axis": "[1 −0.56 −0.31]", "direction_is_clear_of_the_known_error": null, "orbital_moments_μB": {"spins along [1 0.45 0.39]": {"Mn": -0.018}, "spins along [−0.27 −0.73 1]": {"Mn": -0.001}}}, "ground_state": {"method": "r²SCAN+U", "program": "dft", "energy_above_hull_meV_per_atom": 14, "magnetic_order": "antiferromagnetic"}, "notes_on_the_results": {"notes": ["In the calculated order, spins are opposed in all of the Mn–Mn pairs at 3.26 Å. The real crystal's pattern can be another.", "These values may be far off, even in sign, since it is an insulator whose Mn has 4 of one spin's d orbitals, and none of the other's, over 80% full.", "The easiest direction comes out as [1 0.45 0.39]. Spins along [−0.27 −0.73 1] cost 0.57 meV per magnetic atom more, and along [1 −0.56 −0.31], the hardest, 0.59. The barrier between the first two is K = 1.07 MJ/m³.", "In meV per magnetic atom, the energy along [−0.27 −0.73 1] less that along [1 0.45 0.39] is made of +0.61 from spin–orbit coupling in second variation and −0.04 from the dipolar fields between the atoms (without a sample's shape). Half the change in each element's spin–orbit energy is Li +0.00, Mn +0.62, O −0.01. That splits what two elements cause together equally between them, and would add up to the first part if second order were exact.", "Orbital moments are means over a site's atoms, projected on orthogonalised (Löwdin) atomic orbitals, in second variation, and positive where parallel to the atom's spin.", "The dipolar part is summed over the spin density of the run without spin–orbit coupling. It leaves out each atom's field on itself, taking an atom to be all the points that lie nearest to it. With touching spheres as the atoms, it would be −0.01 meV per magnetic atom, in place of −0.04.", "In its projected form, r²SCAN sees the spin density only along the direction that is being tested, so a tilt of the spins away from that direction has no exchange field.", "The finest k-mesh has 480 points, with a smearing of 0.05 eV. The directions are compared by their free energies at that smearing. The PAW data and the cutoff, of 594 eV, are the defaults of the DFT code."]}, "run_times": {"this_property": ["r²SCAN single point (20 atoms, 60 k-points, spin-polarised): 24 s on 4 vCPUs (Intel Xeon).", "NumPy and SciPy, dipolar sum over the spin density: 14 s on 4 vCPUs (Intel Xeon).", "r²SCAN single point with force-theorem magnetic anisotropy, continued from the converged state (20 atoms, 60 k-points, 480-point k-mesh for the non-self-consistent bands, spin-polarised): 4.9 min on 4 vCPUs (Intel Xeon).", "Together these used 22 vCPU-minutes."]}}